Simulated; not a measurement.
{"formula": "Ti2Co2Sn", "space_group": "Cmmm", "property": "magnetocrystalline anisotropy and orbital moments", "method": {"name": "r²SCAN with spin–orbit coupling, in the projected form, by second variation, summed by tetrahedra", "program": "dft", "known_error": "On 20 ferromagnetic metals in our tests, given their measured structures and orders, it had the measured easy direction for 16 and the anisotropy constant within a factor of two for 10, but another order can reverse its sign. r²SCAN has no unique form for spins that can tilt. On 60 random magnets with small cells, in the DFT code but with smearing, older PAW data and coarser k-meshes, the spin–orbit part in its multicollinear form, which we trust less, differed from the projected form's by a median of 21%, and had the other sign for 6. In the projected form, second variation came within 10% of self-consistent runs for 56 of the 58 of those that had both."}, "notes": ["In the calculated order, spins are opposed in all of the Co–Co pairs at 2.50 Å and in none at 3.01 Å. The real crystal's pattern can be another.", "The anisotropy is for 0 K, and includes the dipolar energy. We haven't tested the orbital moments against measurements.", "The remaining notes are on the crystal's structure and ground state.", "r²SCAN puts the magnetic metals Cr, Fe and Co too low in energy beside many of their compounds, so one that has been made can seem unstable, most of all where that element is among its competing phases.", "r²SCAN can give a metal moments that are too large, or that the real one lacks, and can choose the wrong order."], "values": {"anisotropy_constant_MJ_per_m3": 0.21, "anisotropy_energy_meV_per_magnetic_atom": 0.051, "easy_axis": "c", "hard_axis": "b", "direction_is_clear_of_the_k_point_error": true, "orbital_moments_μB": {"spins along c": {"Ti": -0.003, "Co": 0.039, "Sn": 0.0}, "spins along a": {"Ti": -0.001, "Co": 0.041, "Sn": 0.002}}}, "structure": {"cell": {"a": 3.911, "b": 13.155, "c": 3.011}, "sites": [["Ti", "4i", 0, 0.1534, 0], ["Co", "4j", 0, 0.3091, 0.5], ["Sn", "2c", 0.5, 0, 0.5]], "relaxed_in": "r²SCAN", "starting_structure": "a calculated one from the Alexandria database"}, "ground_state": {"method": "r²SCAN", "program": "dft", "energy_above_hull_meV_per_atom": 128, "magnetic_order": "antiferromagnetic"}, "notes_on_the_results": {"notes": ["Spin–orbit coupling is added to the collinear state by second variation. In r²SCAN the spin moments within atomic spheres are Ti ±0.18, Co ±0.94 μB.", "The easiest direction is c. Spins along a cost 0.051 meV per magnetic atom more, and along b, the hardest, 0.137. The barrier between the first two is K = 0.209 MJ/m³, to within about 0.051 from the k-points and how they are summed.", "In meV per magnetic atom, the energy along a less that along c is made of +0.0389 from spin–orbit coupling in second variation with smearing, +0.0034 from removing the smearing and +0.0083 from the dipolar fields between the atoms (without a sample's shape). Half the change in each element's spin–orbit energy is Ti −0.0018, Co +0.0389, Sn +0.0039. That splits what two elements cause together equally between them, and would add up to the first part if second order were exact.", "Orbital moments are means over a site's atoms, projected on orthogonalised (Löwdin) atomic orbitals, in second variation, and positive where parallel to the atom's spin.", "The dipolar part is summed over the spin density of the run without spin–orbit coupling. It leaves out each atom's field on itself, taking an atom to be all the points that lie nearest to it. With touching spheres as the atoms, it would be +0.007 meV per magnetic atom, in place of +0.008.", "In its projected form, r²SCAN sees the spin density only along the direction that is being tested, so a tilt of the spins away from that direction has no exchange field.", "The finest k-mesh has 2,240 points. The directions' energies are summed on it by tetrahedra, which have no smearing but converge more slowly with the k-mesh. The density, the spin and orbital moments and the elements' shares have a Gaussian smearing of 0.1 eV. The PAW data and the cutoff, of 561 eV, are the defaults of the DFT code.", "The remaining notes are on the crystal's structure and ground state.", "Another structure of this formula, one from Alexandria in space group P4/mbm, lies 42 meV per atom below the crystal."]}, "run_times": {"this_property": ["r²SCAN single point (10 atoms, 280 k-points, spin-polarised): 35 s on 4 vCPUs (Intel Xeon).", "NumPy and SciPy, dipolar sum over the spin density: 6 s on 4 vCPUs (Intel Xeon).", "r²SCAN single point with force-theorem magnetic anisotropy, continued from the converged state (10 atoms, 280 k-points, 2,240-point k-mesh for the non-self-consistent bands, spin-polarised): 7.8 min on 4 vCPUs (Intel Xeon).", "Together these used 34 vCPU-minutes."]}}